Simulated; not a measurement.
{"series": "CH3CH(CH3)NC(CH3)(O)NCH(CH3)CH3* → iPr-amd* + O* (iPr-amd is N,N'-diisopropylacetamidinate, C8H17N2), on the clean faces of conductors", "what_changes": "the face", "about": "These values are gathered from the members' own records, and the series may have further members that aren't given here. A pair of members is compared in the methods that have both. The methods disagree on it if two put it in opposite orders, each by more than any stated margin, and it's otherwise too close to tell if one is within that margin. Signs are counted likewise. A percentage is null where the mean size is within the margin. Agreement between methods doesn't show that they're right.", "quantities": [{"quantity": "the reaction's energy, in eV", "methods_and_checks": ["Plane-wave PAW DFT. rev-vdW-DF2 made the structures and vibrations, from starts that learned potentials proposed, and r²SCAN+rVV10, optB88-vdW and RPBE are single points on those structures. optB88-vdW is close kin to rev-vdW-DF2, so their agreement shows little, and RPBE has no dispersion, so it binds large fragments too weakly. A star marks what is adsorbed. Each fragment is alone in its cell on a clean face, where a film that grows is crowded and rough. Energies are electronic, with no zero-point energy unless they say so. Against 9 binding energies of H, O and small molecules on Ru, Rh and Ir, derived from measurements, the mean absolute error was 0.33 eV (29% of the mean size) in rev-vdW-DF2, 0.49 (43%) in r²SCAN+rVV10, 0.33 (29%) in optB88-vdW and 0.29 (25%) in RPBE. In rev-vdW-DF2, all of them were too strong. RPBE's error is mostly that of NH₃ and two alkanes, which it binds too weakly or not at all. In rev-vdW-DF2, 7 differences between them of over 0.2 eV (0.61 on average) were 25% off, and 100% had the right sign. So rev-vdW-DF2 missed our pass mark (0.2 eV and 25%, with differences under 50% off and 85% right in sign). Trends between faces are barely tested. No measured case had a halogen, a precursor or a large ligand, or was on Mo or a compound."], "members": [{"member": "Co(0001)", "rev-vdW-DF2": -1.48, "r²SCAN+rVV10": -0.97, "optB88-vdW": -1.55, "RPBE": -1.7}, {"member": "Cu(111)", "rev-vdW-DF2": -1.34, "r²SCAN+rVV10": -1.41, "optB88-vdW": -1.36, "RPBE": -1.63}], "agreement": {"margin": 0.05, "all methods but RPBE": {"on_each_member's_sign": {"agree": 2, "disagree": 0}, "on_each_pair's_order": {"agree": 0, "disagree": 1}}, "all methods": {"on_each_member's_sign": {"agree": 2, "disagree": 0}, "on_each_pair's_order": {"agree": 0, "disagree": 1}}, "r²SCAN+rVV10 against rev-vdW-DF2": {"on_each_member's_sign": {"agree": 2, "disagree": 0}, "on_each_pair's_order": {"agree": 0, "disagree": 1}, "mean_difference": 0.22, "mean_absolute_difference_as_percent_of_the_mean_size": 20.6, "mean_absolute_difference_in_changes_between_members_as_percent_of_their_mean_size": 414.3}, "optB88-vdW against rev-vdW-DF2": {"on_each_member's_sign": {"agree": 2, "disagree": 0}, "on_each_pair's_order": {"agree": 1, "disagree": 0}, "mean_difference": -0.045, "mean_absolute_difference_as_percent_of_the_mean_size": 3.2, "mean_absolute_difference_in_changes_between_members_as_percent_of_their_mean_size": 35.7}, "RPBE against rev-vdW-DF2": {"on_each_member's_sign": {"agree": 2, "disagree": 0}, "on_each_pair's_order": {"agree": 1, "disagree": 0}, "mean_difference": -0.255, "mean_absolute_difference_as_percent_of_the_mean_size": 18.1, "mean_absolute_difference_in_changes_between_members_as_percent_of_their_mean_size": 50.0}}}, {"quantity": "the barrier, as the rise from the reactants to the highest of them, the top and the products, in eV", "methods_and_checks": ["Plane-wave PAW DFT. rev-vdW-DF2 made the structures and vibrations, from starts that learned potentials proposed, and r²SCAN+rVV10, optB88-vdW and RPBE are single points on those structures. optB88-vdW is close kin to rev-vdW-DF2, so their agreement shows little, and RPBE has no dispersion, so it binds large fragments too weakly. A star marks what is adsorbed. Each fragment is alone in its cell on a clean face, where a film that grows is crowded and rough. Energies are electronic, with no zero-point energy unless they say so. Against 15 barriers of small molecules on Ru, Rh, Ir and NiAl, derived from measurements (three are those of functionals that match molecular beams, one of them RPBE), the mean absolute error was 0.41 eV (46% of the mean size) in rev-vdW-DF2, 0.50 (55%) in r²SCAN+rVV10, 0.35 (39%) in optB88-vdW and 0.16 (18%) in RPBE. On average rev-vdW-DF2 put the 7 from the gas 0.56 eV (77%) too low, the 5 splittings on the surface 0.29 eV (31%) too low and the 3 recombinations 0.28 eV (22%) too high. In rev-vdW-DF2, 29 differences between them of over 0.2 eV (0.87 on average) were 58% off, and 86% had the right sign. So rev-vdW-DF2 missed our pass mark (0.2 eV and 25%, with differences under 50% off and 85% right in sign). RPBE met it. Trends between faces are barely tested. No measured case had a halogen, a precursor or a large ligand, or was on Mo or a silicide."], "members": [{"member": "Co(0001)", "rev-vdW-DF2": 0.17, "r²SCAN+rVV10": 0.55, "optB88-vdW": 0.13, "RPBE": 0.09}, {"member": "Cu(111)", "rev-vdW-DF2": 0.03, "r²SCAN+rVV10": 0.04, "optB88-vdW": 0.02, "RPBE": 0.15}], "agreement": {"margin": 0.05, "all methods but RPBE": {"on_each_member's_sign": {"agree": 1, "disagree": 0, "too_close_to_tell": 1}, "on_each_pair's_order": {"agree": 1, "disagree": 0}}, "all methods": {"on_each_member's_sign": {"agree": 1, "disagree": 0, "too_close_to_tell": 1}, "on_each_pair's_order": {"agree": 0, "disagree": 1}}, "r²SCAN+rVV10 against rev-vdW-DF2": {"on_each_member's_sign": {"agree": 1, "disagree": 0, "too_close_to_tell": 1}, "on_each_pair's_order": {"agree": 1, "disagree": 0}, "mean_difference": 0.195, "mean_absolute_difference_as_percent_of_the_mean_size": 195.0, "mean_absolute_difference_in_changes_between_members_as_percent_of_their_mean_size": 264.3}, "optB88-vdW against rev-vdW-DF2": {"on_each_member's_sign": {"agree": 1, "disagree": 0, "too_close_to_tell": 1}, "on_each_pair's_order": {"agree": 1, "disagree": 0}, "mean_difference": -0.025, "mean_absolute_difference_as_percent_of_the_mean_size": 25.0, "mean_absolute_difference_in_changes_between_members_as_percent_of_their_mean_size": 21.4}, "RPBE against rev-vdW-DF2": {"on_each_member's_sign": {"agree": 1, "disagree": 0, "too_close_to_tell": 1}, "on_each_pair's_order": {"agree": 0, "disagree": 1}, "mean_difference": 0.02, "mean_absolute_difference_as_percent_of_the_mean_size": 100.0, "mean_absolute_difference_in_changes_between_members_as_percent_of_their_mean_size": 142.9}}}]}